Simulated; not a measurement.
{"formula": "TeO2", "space_group": "P4_12_12", "property": "point defect", "of": {"defect": "interstitial Cu"}, "method": {"name": "HSE06 supercell at one k-point, with the atoms relaxed from where r²SCAN left them after a search in PBEsol, and corrected for its size, with r²SCAN's changes of energy in a larger supercell of 96 atoms", "program": "VASP 6.6.1, with our DFT code for the band gap and the permittivities, and pydefect 0.10.1 for the correction", "known_error": "This sort of defect wasn't checked systematically, but donors' levels deeper than 0.1 eV were 0.3 eV from measured ones on average, and anion vacancies' 0.5 eV; those tests had no larger supercell and no relaxation in the hybrid."}, "notes": ["Charges from +3 to −1 were calculated, in a supercell of 48 atoms whose images lie 9.7 Å apart. There, at one mean-value k-point, away from Γ, VASP relaxed 29 defect structures with PBEsol, and then, with r²SCAN, the best at each charge that the defect held. A relaxation stops, often at its first step in the second functional, once it is predicted to gain under 4 meV more in the first or 8 meV in the second, and that gain is counted. One that runs out of steps may have up to 50 meV left. The size correction (after Kumagai and Oba) uses a static permittivity of 20 to 24 by axis.", "VASP then relaxed the perfect cell and five of the defect's structures in HSE06, on the same lattice. The perfect cell's atoms moved by up to 0.03 Å, which gained 0.10 eV, and the defect's structures were given the same moves beforehand. The valence-band top is the perfect cell's highest level, moved by r²SCAN's step from its k-point to the true top, and the gap of 4.2 eV is HSE06's by our DFT code. These values leave out spin–orbit coupling, which narrows the ground state's gap by 0.09 eV.", "Each charge's spin was chosen in PBEsol, at a k-point that splits degenerate levels, so a higher one may be the true one. Only the nearest neighbours are listed, so longer bonds may be left out.", "The remaining notes are on the crystal's structure and ground state.", "The gap in r²SCAN is typically 20 to 30% too narrow, by our tests."], "caution": "Some of these results are doubtful; see the notes after them.", "values": {"host_band_gap_eV": 4.16, "stable_charges": [2, 1, -1], "transition_levels": [{"charges": "+2/+1", "above_valence_band_eV": 1.51, "below_conduction_band_eV": 2.65}, {"charges": "+1/-1", "above_valence_band_eV": 2.91, "below_conduction_band_eV": 1.25}]}, "structure": {"cell": {"a": 4.845, "c": 7.704}, "sites": [["Te", "4a", 0.0299, 0.0299, 0], ["O", "8b", 0.1389, 0.262, 0.184]], "relaxed_in": "r²SCAN", "starting_structure": "a calculated one from the Materials Project"}, "ground_state": {"method": "r²SCAN", "program": "our DFT code", "energy_above_hull_meV_per_atom": 0, "magnetic_order": "none"}, "notes_on_the_results": {"notes": ["With r²SCAN, VASP also relaxed the states that are stable or nearly so in a larger supercell, of 96 atoms whose images lie 12.4 Å apart, and corrected them likewise. That changed their energies by +0.13 eV at +3, +0.04 eV at +2, 0.00 eV at +1, −0.10 eV at 0 and −0.10 eV at −1. HSE06 wasn't run in that cell, and its energies at those charges are given the same changes.", "As the Fermi level rises through the gap, the defect's charge goes from +2 to +1, then −1. (+2/+1) lies 1.51 eV above the valence-band top and 2.65 eV below the conduction-band bottom. (+1/−1) lies 2.91 eV above the valence-band top and 1.25 eV below the conduction-band bottom. It takes more than one electron at once (negative U), and there the charge 0 lies 0.46 eV higher.", "Counting from the valence-band top, the study from r²SCAN's energies, in the same gap, has (+3/+2) at 0.23 eV; (+2/+1) at 1.48 eV; (+1/−1) at 2.88 eV.", "At a charge of +1, it has 4 O at 2.02 to 2.28 Å. At a charge of +2, with one unpaired electron and 68% of the atoms' spin on one Cu, it has 3 O at 1.87 to 1.91 Å. At a charge of −1, it has 3 O at 1.95 to 2.13 Å, and one Te atom has moved 1.4 Å away from it.", "The defect's own relaxation in HSE06 gained 0.05 eV at +3, 0.03 eV at +2, 0.03 eV at +1, 0.04 eV at 0 and 0.07 eV at −1.", "The following capture's numbers are only for information, and aren't settled, since one of its two states isn't counted as stable. At a charge of −1 the defect can capture a hole from the valence-band top, which frees 2.44 eV. The atoms then move, by 2.8 amu^½ Å in mass-weighted distance, and give 0.59 eV to phonons, so the emission peaks at 1.86 eV. Of that relaxation, 0.27 eV is the correction for the cell's size, mostly for the ions' polarisation beyond it. The motion and its forces are only those within the cell. By the forces that set off that motion, the phonons' mean energy is 57 meV, and so the Huang–Rhys factor is 10. That makes the band 0.43 eV wide at half its height in the cold, and 0.48 eV at 300 K. The two states' parabolas cross 1.5 eV up, which is the classical barrier to capture without light. Any error in HSE06's gap passes into these energies. This capture is at the level (0/−1), 2.44 eV above the valence-band top and 1.71 eV below the conduction-band bottom. That isn't among the levels above, since the state at a charge of 0 misses being stable by 0.46 eV where it comes nearest. In that state, with one unpaired electron and 71% of the atoms' spin on one Cu and one Te, it has 3 O at 1.88 to 2.07 Å, and one Te atom has moved 1.3 Å away from it.", "At a charge of −1 at least one starting structure didn't settle, or rearranged the whole cell, and is left out. Where Cu has a partly filled d or f shell, its levels are less sure, since its starting structures and spins are r²SCAN's, and a hybrid too can misplace such a shell.", "HSE06 often makes so wide a gap too narrow, by a few tenths of an eV or, in the widest, by over 2 eV, so levels may lie further from one edge or both than is given, and one just inside the true gap may be missed.", "Another form of this crystal is 1 meV per atom lower, so this one may be unstable to a distortion that this supercell can't hold.", "The remaining notes are on the crystal's structure and ground state.", "The crystal's relaxation began in space group P2_12_12_1 with 12 atoms in the primitive cell, and ended within 0.03 Å of the higher symmetry of space group P4_12_12."]}, "run_times": {"this_property": ["Our DFT code, r²SCAN single point, 2 runs (12 atoms): 14 s (75 k-points) and 18 s (216 k-points) on 4 vCPUs (AMD EPYC).", "Our DFT code, HSE06 single point with band energies (12 atoms, 32 k-points, bands at 3 k-points): 34 s on 16 vCPUs (AMD EPYC).", "Our DFT code, r²SCAN single point with band energies (12 atoms, 96 k-points, bands at 4 k-points): 7 s on 4 vCPUs (AMD EPYC).", "Our DFT code, r²SCAN DFPT Γ-point phonons, permittivity and Born charges with their ground state (12 atoms, 75 k-points, further k-points of its own for the field's response): 28 s on 16 vCPUs (AMD EPYC).", "pydefect, finite-size charge corrections, 39 runs: 2 to 3 s each on 4 vCPUs (AMD EPYC), summing to 98 s.", "Its runs, timed or not, include those on the perfect crystal, and the semilocal search for the defect's structures."]}}